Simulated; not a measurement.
{"formula": "Ca3GaN", "space_group": "Pm-3m", "property": "plasma frequency and Fermi velocity", "method": {"name": "r²SCAN", "program": "The DFT code and BoltzTraP2 26.3.1", "known_error": "In our tests on 28 metals, its plasma frequencies missed the measured ones by 13% in the median and were mostly too high, most of all in the magnets Fe and FeSn, at 1.7 and 2.6 times the measured."}, "notes": ["BoltzTraP2 interpolated the bands from 182 irreducible k-points. The sums over the Fermi surface are at 300 K, without spin–orbit coupling. The plasma frequency is Drude's, unscreened. All electrons are taken to have one mean free path λ, which isn't calculated. Correlations that make electrons heavier are left out."], "values": {"plasma_frequency_eV": 3.64, "rms_fermi_velocity_1e5_m_per_s": 4.37, "resistivity_times_mean_free_path_1e-16_ohm_m2": 16.8}, "structure": {"cell": {"a": 4.852}, "sites": [["Ca", "3c", 0, 0.5, 0.5], ["Ga", "1a", 0, 0, 0], ["N", "1b", 0.5, 0.5, 0.5]], "relaxed_in": "r²SCAN", "starting_structure": "a calculated one from the Alexandria database"}, "ground_state": {"method": "r²SCAN", "program": "dft", "energy_above_hull_meV_per_atom": 49, "magnetic_order": "none"}, "notes_on_the_results": {"notes": ["On their own k-mesh, these sums have 0.61 states per eV and atom at the Fermi level."]}, "run_times": {"this_property": ["r²SCAN single point with band energies, 5 runs (5 atoms, 500 k-points): from 5 s (bands at 182 k-points) to 11 s (bands at 320 k-points) on 4 vCPUs (AMD EPYC), summing to 38 s.", "BoltzTraP2, band interpolation and Boltzmann transport, 3 runs (5 atoms, 3 bands): from 5 s (85 irreducible k-points) to 6 s (182 irreducible k-points) on 4 vCPUs (Intel Xeon), summing to 17 s.", "Together these used 3.7 vCPU-minutes."]}}